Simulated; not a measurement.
{"formula": "Mg3Sn2O7", "space_group": "Cmc2_1", "property": "lattice thermal conductivity", "of": {"temperature_K": 300}, "method": {"name": "harmonic phonons by finite displacements in r²SCAN", "program": "Our DFT code for the forces and phonopy 4.13 for the interpolation, with our own scripts for the force constants and sums", "known_error": "In our tests of r²SCAN, 11 of 136 crystals with a measured structure had an imaginary mode, and in 7 crystals whose lowest mode was at 20i to 73i cm⁻¹, VASP's lay within 9 cm⁻¹ of it."}, "notes": ["The values leave out spin–orbit coupling.", "The remaining notes are on the crystal's structure and ground state.", "The gap in r²SCAN is typically 20 to 30% too narrow, by our tests."], "caution": "Some of these results are doubtful; see the notes after them.", "values": {"conductivity_W_per_m_K": null}, "structure": {"cell": {"a": 18.393, "b": 5.312, "c": 5.421}, "sites": [["Mg", "4a", 0, 0.2394, 0], ["Mg", "8b", 0.2002, 0.2651, 0.0958], ["Sn", "8b", 0.1054, 0.2523, 0.5374], ["O", "4a", 0, 0.1225, 0.625], ["O", "8b", 0.077, 0.411, 0.2026], ["O", "8b", 0.1371, 0.0691, 0.8491], ["O", "8b", 0.2075, 0.3806, 0.4626]], "relaxed_in": "r²SCAN", "starting_structure": "a calculated one from the Alexandria database"}, "ground_state": {"method": "r²SCAN", "program": "our DFT code", "energy_above_hull_meV_per_atom": 70, "magnetic_order": "none"}, "notes_on_the_results": {"notes": ["No conductivity was calculated, since the Boltzmann equation needs every phonon to be real.", "There are imaginary modes at 3 of the 6 wavevectors that were calculated. The lowest calculated mode is 88i cm⁻¹ at Γ. It has 67% of its kinetic energy on O, 19% on Mg and 14% on Sn. O moves furthest. So the crystal would distort at 0 K, unless zero-point motion prevents it. Heat can make such a structure stable, which harmonic phonons can't show."]}, "run_times": {"this_property": ["Our DFT code, r²SCAN single point (24 atoms, 96 k-points): 33 s on 4 vCPUs (AMD EPYC).", "Our DFT code, r²SCAN single point, 167 runs: from 11 s (24 atoms, 96 k-points) to 46 s (48 atoms, 48 k-points) on 16 vCPUs, summing to 75 min.", "Our DFT code, r²SCAN DFPT permittivity and Born charges with their ground state (24 atoms, 36 k-points, further k-points of its own for the field's response): 26 s on 16 vCPUs (AMD EPYC).", "phonopy, phonon spectrum and thermal properties from given force constants (24 atoms): 18 s on 4 vCPUs (Intel Xeon).", "phonopy, phonon density of states from given force constants (24 atoms): 7 s on 4 vCPUs (Intel Xeon).", "Together these used 20 vCPU-hours."]}}